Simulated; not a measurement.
{"formula": "La4HfN5", "space_group": "I4", "property": "electric field gradients and quadrupole couplings", "method": {"name": "r²SCAN", "program": "dft", "known_error": "In our tests on 74 crystals, 83 quadrupole couplings of various elements lay typically 10% from the measured ones, and within 25% four times in five, though small ones can be far off."}, "notes": ["The gradients are for atoms at rest. Vzz is the tensor's principal value of largest size. A coupling is the size of eQVzz/h, for the isotope's tabulated quadrupole moment Q (Stone, IAEA, INDC(NDS)-0833, 2021). A site's number counts its element's sites in the structure's order.", "Spin–orbit coupling is left out, which can move the gradients at and beside Hf. In our tests it moved some heavy elements' by next to nothing, and Bi's in Bi₂Se₃ by over half."], "caution": "Some of these results are doubtful; see the notes after them.", "structure": {"cell": {"a": 8.048, "c": 5.293}, "sites": [["La", "8c", 0.1065, 0.2997, 0], ["Hf", "2a", 0, 0, 0.459], ["N", "2a", 0, 0, 0.0735], ["N", "8c", 0.0899, 0.267, 0.5024]], "relaxed_in": "r²SCAN", "starting_structure": "a calculated one from the Alexandria database"}, "values": {"sites": {"La": {"Vzz_1e21_V_per_m2": -10.3, "asymmetry": 0.78, "isotope": "139La", "quadrupole_coupling_size_MHz": 51.5, "highest_NQR_line_MHz": 10.3}, "Hf": {"Vzz_1e21_V_per_m2": 27.3, "asymmetry": 0.0, "isotope": "177Hf", "quadrupole_coupling_size_MHz": 2225, "highest_NQR_line_MHz": 477}, "N1": {"Vzz_1e21_V_per_m2": 0.54, "asymmetry": 0.0, "Vzz_axis": "along c (towards a neighbouring Hf)", "isotope": "14N", "quadrupole_coupling_size_MHz": 0.265, "highest_NQR_line_MHz": 0.198}, "N2": {"Vzz_1e21_V_per_m2": -1.63, "asymmetry": 0.67, "Vzz_axis": "towards a neighbouring La", "isotope": "14N", "quadrupole_coupling_size_MHz": 0.808, "highest_NQR_line_MHz": 0.741}}}, "ground_state": {"method": "r²SCAN", "program": "dft", "energy_above_hull_meV_per_atom": 25, "magnetic_order": "none"}, "notes_on_the_results": {"notes": ["By Löwdin's projections, N1's p orbital along the axis of Vzz holds 1.39 electrons, and the two across it 1.38 each on average; N2's p orbital along the axis of Vzz holds 1.41 electrons, and the two across it 1.38 each on average. These counts move charge from anions to cations, so they compare only between sites with like neighbours, and to about 0.03 electron. In our tests an imbalance of under 0.2 electron followed the gradient poorly.", "At La and Hf, a coarser mesh of k-points may change the gradient by up to a quarter, or by 0.04 × 10²¹ V/m² where it is small."]}, "run_times": {"this_property": ["r²SCAN single point with electric field gradients, 2 runs (10 atoms): 18 s (1,215 k-points) and 33 s (2,592 k-points) on 16 vCPUs (AMD EPYC).", "r²SCAN single point (10 atoms, 500 k-points): 34 s on 4 vCPUs (AMD EPYC).", "Together these used 16 vCPU-minutes."]}}